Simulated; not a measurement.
{"step": "cyclo[C(CH3)CH2CH2CHCH]* → MeCpH* + H*", "abbreviations": {"MeCpH": "1-methylcyclopentadiene, C6H8"}, "face": "Ru(0001)", "about": "Part of a network of reactions for the thermal atomic layer deposition of Ru on itself. The slab was cut from the crystal at rev-vdW-DF2's lattice (a = 2.711, c = 4.276 Å), and is 6.4 Å thick, with its lowest 50% of atoms held. In rev-vdW-DF2's tests of this slab with Cl, CO and an adatom, a finer k-mesh than the energies' moved an energy of adsorption by up to 0.01 eV (0.5%), a wider cell (where the site was the same) by 0.01 eV (0.6%), and more held layers by 0.07 eV (3.3%), where the percentages are of those energies' mean size.", "method": "Plane-wave PAW DFT in our DFT code. rev-vdW-DF2 made the structures and vibrations, from starts that learned potentials proposed, and r²SCAN+rVV10, optB88-vdW and RPBE are single points on those structures. optB88-vdW is close kin to rev-vdW-DF2, so their agreement shows little, and RPBE has no dispersion, so it binds large fragments too weakly. A star marks what is adsorbed. Each fragment is alone in its cell on a clean face, where a film that grows is crowded and rough. Energies are electronic, with no zero-point energy unless they say so. The slab is Ru64, with its lowest 32 atoms held, in a cell of 1.02 nm² by 22.5 Å, with a dipole correction. Its k-mesh is 2×2 shifted for structures and 3×3 shifted for energies, which are extrapolated from a Gaussian smearing of 0.2 eV. Each energy had a search for lower electronic states. rev-vdW-DF2's also tested for a magnet, and the other methods have spin only where it found one. Wavenumbers are with the slab held still, so by the reduced mass the stretch of a bond to one of its atoms is too low, by up to about half where that atom is much the lighter. Reactants and products are each at their lowest found, and apart, from runs that aren't among those timed here. Atoms count as bonded within 1.22 times the sum of their covalent radii plus 0.1 Å, and hollows of different stacking aren't told apart.", "search": "The learned potential PET-MAD began 18 scans and 40 guesses with the bonds half made, and refined the lowest, which it also tried at 24 other places. Another learned potential climbed from 32 copies of the lowest tops. DFT tried 2 of the lowest paths, and a lower one may exist. Moves between sites and conformers are taken to be faster than the step. One calculator jumped between all these structures, which is the likely cause of any warning on its trajectory's energy.", "known_errors": ["Against 15 barriers of small molecules on Ru, Rh, Ir and NiAl, derived from measurements (three are those of functionals that match molecular beams, one of them RPBE), the mean absolute error was 0.41 eV (46% of the mean size) in rev-vdW-DF2, 0.50 (55%) in r²SCAN+rVV10, 0.35 (39%) in optB88-vdW and 0.16 (18%) in RPBE. On average rev-vdW-DF2 put the 7 from the gas 0.56 eV (77%) too low, the 5 splittings on the surface 0.29 eV (31%) too low and the 3 recombinations 0.28 eV (22%) too high. In rev-vdW-DF2, 29 differences between them of over 0.2 eV (0.87 on average) were 58% off, and 86% had the right sign. So rev-vdW-DF2 missed our pass mark (0.2 eV and 25%, with differences under 50% off and 85% right in sign). RPBE met it. Trends between faces are barely tested. No measured case had a halogen, a precursor or a large ligand, or was on Mo or a silicide.", "A random 162 steps were searched again on PET-MAD alone, about three times as hard and from another seed. In rev-vdW-DF2 its top was over 0.1 eV lower (about 14% of a typical barrier) in 24, and that much higher in 11. Only 10 of the lower ones were converged saddles that lead to the products, and those were at most 0.5 eV lower.", "As a test of the program alone, VASP made r²SCAN+rVV10 single points on the same structures for 1099 steps of smaller fragments without spin. Its barriers differed from our DFT code's by a mean 0.004 eV (0.6% of their mean size), and by at most 0.03."], "outcome": "The top is a saddle that was converged on DFT's forces, with a negative curvature along its mode. DFT relaxations from its two sides gave the structures before and after it. Those could stop at 0.05 eV/Å, so either may be a shelf and no true minimum.", "top_above_the_reactants_eV": {"rev-vdW-DF2": 0.38, "r²SCAN+rVV10": 0.39, "optB88-vdW": 0.44, "RPBE": 0.4, "range": "0.06 eV, 15% of their mean size (0.06 eV without RPBE)"}, "reaction_energy_eV": {"rev-vdW-DF2": -0.46, "r²SCAN+rVV10": -0.51, "optB88-vdW": -0.39, "RPBE": -0.38, "range": "0.13 eV, 30% of their mean size (0.12 eV without RPBE)", "signs": "agree"}, "rates": {"about": "By transition-state theory, at kT/h over the highest in free energy of the top and the two sides, with no tunnelling, diffusion or count of equivalent paths. Where two fragments meet, a constant is per site, and is to be multiplied by both coverages. The adsorbate's atoms vibrate harmonically on a rigid slab, with imaginary modes and those under 50 cm⁻¹ raised to that, which understates the entropy of what is loosely bound.", "°C": [200, 300, 400], "forward": {"rev-vdW-DF2_zero_point_change_to_the_top_eV": -0.11, "rev-vdW-DF2_prefactor_over_the_top_at_300_°C_per_s": "1.7e+13", "log10_rate_constant_per_s": {"rev-vdW-DF2": [10.3, 10.8, 11.3], "r²SCAN+rVV10": [10.2, 10.8, 11.2], "optB88-vdW": [9.6, 10.3, 10.8], "RPBE": [10.1, 10.7, 11.1], "range": [0.7, 0.5, 0.5], "range_without_RPBE": [0.7, 0.5, 0.5]}}, "backward": {"rev-vdW-DF2_zero_point_change_to_the_top_eV": 0.0, "rev-vdW-DF2_prefactor_over_the_top_at_300_°C_per_s": "1.4e+13", "log10_rate_constant_per_s": {"rev-vdW-DF2": [4.2, 5.8, 6.9], "r²SCAN+rVV10": [3.5, 5.3, 6.5], "optB88-vdW": [4.3, 5.9, 7.0], "RPBE": [4.8, 6.3, 7.4], "range": [1.3, 1.0, 0.9], "range_without_RPBE": [0.8, 0.6, 0.5]}}}, "in_rev-vdW-DF2": {"apart": {"cyclo[C(CH3)CH2CH2CHCH]*": "C to 1 Ru (×2); C to 3 Ru; H to 1 Ru", "MeCpH*": "C to 1 Ru (×4); H to 1 Ru", "H*": "H to 3 Ru"}, "along_the_path": {"before": {"eV_against_the_top_on_the_structures_mesh": -0.3, "parting_C10–H11_Å": 1.14, "bonded": "C to 1 Ru (×2); C to 2 Ru; H to 1 Ru"}, "top": {"eV_against_the_top_on_the_structures_mesh": 0.0, "parting_C10–H11_Å": 1.41, "bonded": "C to 1 Ru (×3); C to 2 Ru; H to 1 Ru"}, "after": {"eV_against_the_top_on_the_structures_mesh": -0.5, "parting_C10–H11_Å": 2.36, "bonded": "C to 1 Ru (×3); C to 2 Ru; H to 3 Ru"}}, "at_the_top": {"bonds_to_the_slab_Å": {"C5–Ru(s)": [2.19], "C6–Ru(s)": [2.27], "C8–Ru(s)": [2.28, 2.54], "C10–Ru(s)": [2.27], "H11–Ru(s)": [1.75]}, "own_bonds_Å": {"C1–C5": 1.51, "C5–C6": 1.45, "C6–C8": 1.48, "C8–C10": 1.48, "C5–C13": 1.53, "C10–C13": 1.53}, "bader_charge_e": -0.32, "bader_charges_e": {"C1": 0.03, "C5": -0.09, "C6": -0.16, "C8": -0.16, "C10": -0.09, "C13": 0.03}, "work_function_eV": {"clean": 5.3, "with_it": 4.18}, "d_band_centre_of_the_bonded_atoms_when_clean_eV": -1.46, "largest_move_of_a_slab_atom_Å": 0.15, "wavenumbers_cm-1": "635i 52 94 112 187 195 258 297 314 370 460 560 580 619 713 783 834 869 906 914 922 970 1007 1035 1081 1115 1128 1186 1224 1253 1274 1333 1352 1406 1417 1425 1613 2757 2873 2876 2937 2962 3021 3025 3048", "structure_Å": "C1 0.00 0.00 3.01; H2 -0.18 -0.04 4.10; H3 -0.18 1.04 2.67; H4 1.07 -0.23 2.84; C5 -0.90 -0.98 2.29; C6 -2.30 -0.69 2.08; H7 -2.76 0.24 2.41; C8 -3.07 -1.96 2.07; H9 -4.10 -1.99 2.44; C10 -2.14 -3.06 2.38; H11 -1.83 -4.04 1.42; H12 -2.54 -3.84 3.05; C13 -0.80 -2.44 2.75; H14 -0.67 -2.46 3.85; H15 0.08 -2.99 2.34; Ru(s) -1.13 -0.72 0.13; Ru(s) -3.87 -0.73 0.00; Ru(s) -2.55 -3.08 0.15"}}, "run_times": ["a search for a fragment's poses with the learned potential PET-MAD (79 atoms): 451 s on 16 vCPUs (AMD EPYC).", "a search for a step's saddles with the learned potential PET-MAD (79 atoms): 1,015 s on 16 vCPUs (AMD EPYC).", "rev-vdW-DF2 search for a saddle and its ends in our DFT code, with the learned potential PET-MAD choosing the steps (79 atoms): 436 s on 16 vCPUs (AMD EPYC).", "rev-vdW-DF2 relaxation of a slab in our DFT code (64 atoms): 29 s on 16 vCPUs (AMD EPYC).", "rev-vdW-DF2 single point on a slab in our DFT code, with a search for lower electronic states, 3 runs (64 to 79 atoms): 16 to 310 s each on 16 vCPUs (AMD EPYC).", "r²SCAN+rVV10 single point on a slab in our DFT code, with a search for lower electronic states, 2 runs (64 to 79 atoms): 130 to 479 s each on 16 vCPUs (AMD EPYC, Intel Xeon).", "optB88-vdW single point on a slab in our DFT code, with a search for lower electronic states, 2 runs (64 to 79 atoms): 32 to 496 s each on 16 vCPUs (AMD EPYC, Intel Xeon).", "RPBE single point on a slab in our DFT code, with a search for lower electronic states, 2 runs (64 to 79 atoms): 24 to 39 s each on 16 vCPUs (AMD EPYC).", "searches for saddles and their ends with a learned potential, and not DFT (79 atoms): 23 s on one shared H100.", "rev-vdW-DF2 force constants of an adsorbate by finite differences in our DFT code, 3 runs (79 atoms): 591 to 1,525 s each on 16 vCPUs (AMD EPYC, Intel Xeon)."]}